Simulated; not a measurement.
{"formula": "UNiGa5", "space_group": "P4/mmm", "property": "optical response and colour of a metal", "method": {"name": "r²SCAN", "program": "dft", "known_error": "In our tests on 21 metals, its reflectance near 633 nm missed the measured one by 4 percentage points in the median, but by 19 to 28 in copper, TiN and AuAl₂, and in an earlier test by 38 in VN."}, "notes": ["The spectrum is that of independent particles, without local fields or spin–orbit coupling. The free electrons' damping isn't calculated, but taken as 0.1 eV. The transitions between bands are smeared by 0.1 eV, and their lifetimes, which would smooth peaks and dips, are left out.", "A reflectance is a flat surface's at normal incidence, and the colour is that of its mirror reflection in daylight. They and ε are means over polarisations. The film is free-standing and has that mean ε, and the sunlight is AM1.5G. The sphere is far smaller than the wavelength, and a value for a range is a mean over photon energy.", "These are the figures of the magnetic order that is given, and can change much with that order. The plasma energy and colour can be far off if the moments are false. Correlation, which makes the electrons of a narrow f band heavier, is left out, so the real plasma energies are probably lower. r²SCAN misplaces the f levels of uranium, so the transitions from or to them are unreliable.", "The lowest plasmon is taken as the first energy at which ε₁ rises through zero with an ε₂ under 2, or under 5 if that zero is sharp. The strongest peak of energy loss can lie far higher. Over 8 eV ε₁ often grazes zero, so the plasmon can be many eV wide, and another zero could have counted. Its energy hasn't been tested against measurement.", "The remaining notes are on the crystal's structure and ground state.", "A partly filled 5f shell has several states in r²SCAN, and a calculation can end in one that is up to 0.1 eV per atom above the lowest, with another gap and another ranking of the magnetic orders. In our tests, r²SCAN's volumes for metals with moments on uranium ran from 4% too small to 7% too large.", "DFT can miss strong correlation in the 5f bands of uranium, so the real states at the Fermi level may be quite different.", "r²SCAN can give a metal moments that are too large, or that the real one lacks, and can choose the wrong order."], "caution": "The crystal's structure or ground state is in some doubt; see the notes after the results.", "values": {"unscreened_plasma_energy_of_free_electrons_eV": 3.73, "least_unscreened_plasma_energy_over_polarisations_eV": 2.26, "polarisation_of_plasmon_and_onset": "across c", "lowest_plasmon_eV": 14.81, "interband_onset_eV": null, "reflectance_percent": {"450 nm": 56, "550 nm": 58, "633 nm": 60, "650 nm": 60}, "permittivity_at_633_nm": {"ε1": 0.5, "ε2": 31}, "interband_ε2": {"0.5 eV": 44, "0.75 eV": 34, "1 eV": 37, "1.25 eV": 34, "1.5 eV": 31, "2 eV": 30, "3 eV": 19, "5 eV": 10}, "colour_CIELAB": {"L*": 81, "a*": 2, "b*": 2, "C*": 3}, "sunlight_absorbed_by_an_opaque_piece_percent": 41, "daylight_through_a_10_nm_film_percent": 17, "width_of_hyperbolic_range_eV": 0.0, "absorption_of_a_small_sphere_in_water_um2_per_um3": {"400 to 700 nm": 12, "700 to 1350 nm": 4.0}, "mean_interband_ε2_from_800_to_2500_nm": 36}, "structure": {"cell": {"a": 4.218, "c": 6.796}, "sites": [["U", "1a", 0, 0, 0], ["Ni", "1b", 0, 0, 0.5], ["Ga", "1c", 0.5, 0.5, 0], ["Ga", "4i", 0, 0.5, 0.3085]], "relaxed_in": "r²SCAN", "starting_structure": "a measured one from the Crystallography Open Database"}, "ground_state": {"method": "r²SCAN", "program": "dft", "energy_above_hull_meV_per_atom": 0, "magnetic_order": "antiferromagnetic"}, "notes_on_the_results": {"notes": ["The free electrons' plasma energy is 3.73 eV (4.3 across c and 2.3 along c). The plasmon is given for light polarised across c, where the crystal conducts best. That polarisation's ε₁ first rises through zero at 1.04 eV, but with an ε₂ of 32 that is too damped to count as a plasmon. The lowest zero that is sharp, or has little loss, is the plasmon at 14.81 eV.", "For light polarised across c, the ε₂ of the transitions between bands is already over 1 at 0.3 eV, the lowest energy that is looked at, so no onset is given. A clear window, in which it stays under 1 just above the plasmon, is looked for only where the plasmon lies under 5 eV.", "At 633 nm, by axis, ε is −0.77 + 32i across c and 3.0 + 28i along c. Depending on the polarisation, it reflects 61% across c and 58% along c, a contrast of 4 points by the unrounded values.", "The absorption of a small sphere of it in water has no strong, clear peak between 0.5 and 5 eV, but rises to 51 μm² per μm³ by 5 eV. The sphere's plasmon needs ε₁ near −3.5 and a small ε₂.", "From 0.34 eV to 1.04 eV, ε₁ is negative for one polarisation and positive for another, and that is the widest of several such stretches. But to count as hyperbolic it has to be larger in size than ε₂ in both, and no such range is 0.05 eV wide. Within that stretch it comes nearest at 0.53 eV, where ε is −32 + 59i across c and 22 + 41i along c.", "The remaining notes are on the crystal's structure and ground state.", "The ground state's moments on uranium are the spins alone, without the orbital moments that spin–orbit coupling brings. The real moments on uranium, and their order, may be quite different, and in many such metals they vanish."]}, "run_times": {"this_property": ["r²SCAN single point with independent-particle optics (14 atoms, 392 k-points, 106 empty bands, spin-polarised): 32 min on 16 vCPUs (AMD EPYC)."]}}